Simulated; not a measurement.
{"formula": "C11H13FN2O5", "space_group": "P-1", "property": "refractive index and optical absorption", "method": {"name": "r²SCAN+rVV10 by independent particles, moved to HSE06's gap, without excitons, local fields, phonons or spin–orbit coupling", "program": "dft", "known_error": "In our tests on three crystals of molecules or rare-gas atoms the refractive index was 6 to 9% too high, partly because their relaxed cells are denser than the measured ones."}, "notes": ["Local fields, which are strong in a molecule or a molecular ion, would lower the index most along its bonds, and can halve the birefringence, though they hardly changed a carbonate's.", "The onsets rest on HSE06's gap, which is too narrow in such crystals, and leave out excitons, which lower a real edge and so take back much of that error, or reverse it. In our two tests, that gap lay 0.3 and 0.4 eV above the measured edge of absorption.", "Coordinates of k are in the reciprocal axes of the conventional cell.", "The remaining notes are on the crystal's structure and ground state.", "In a crystal of molecules, the gap in r²SCAN+rVV10 was typically 35 to 45% narrower than by G₀W₀ in our tests."], "structure": {"cell": {"a": 7.13, "b": 7.495, "c": 10.572, "alpha": 94.14, "beta": 94.2, "gamma": 102.59}, "sites": [["C", "2i", 0.0034, 0.2128, 0.23], ["C", "2i", 0.0331, 0.7583, 0.9948], ["C", "2i", 0.068, 0.1946, 0.1057], ["C", "2i", 0.1896, 0.662, 0.4158], ["C", "2i", 0.2601, 0.6606, 0.8631], ["C", "2i", 0.307, 0.6222, 0.3076], ["C", "2i", 0.3068, 0.6434, 0.0911], ["C", "2i", 0.3343, 0.2083, 0.6279], ["C", "2i", 0.4261, 0.9422, 0.2391], ["C", "2i", 0.4708, 0.7958, 0.1523], ["C", "2i", 0.4805, 0.7748, 0.2915], ["H", "2i", -0.0087, 0.7693, 0.0909], ["H", "2i", 0.0573, 0.5553, 0.4118], ["H", "2i", 0.1508, 0.795, 0.4082], ["H", "2i", 0.198, 0.1464, 0.0935], ["H", "2i", 0.2062, 0.6947, 0.6745], ["H", "2i", 0.2167, 0.1144, 0.6669], ["H", "2i", 0.2531, 0.1538, 0.4431], ["H", "2i", 0.2997, 0.3437, 0.6262], ["H", "2i", 0.279, 0.9583, 0.2415], ["H", "2i", 0.3547, 0.4941, 0.3191], ["H", "2i", 0.3645, 0.5264, 0.0582], ["H", "2i", 0.426, 0.743, 0.5319], ["H", "2i", 0.464, 0.9322, 0.7436], ["O", "2i", 0.0763, 0.1678, 0.3292], ["O", "2i", 0.1853, 0.6041, 0.1895], ["O", "2i", 0.2976, 0.659, 0.5337], ["O", "2i", 0.359, 0.1381, 0.5022], ["O", "2i", 0.4018, 0.5969, 0.8489], ["N", "2i", 0.1576, 0.7138, 0.764], ["N", "2i", 0.1933, 0.6889, 0.982], ["F", "2i", 0.3671, 0.1669, 0.9119]], "relaxed_in": "r²SCAN+rVV10", "starting_structure": "a measured one from the Crystallography Open Database"}, "values": {"refractive_index_at_long_wavelengths": 1.67, "electronic_permittivity": 2.78, "refractive_index_at_589_nm": 1.7, "refractive_index_at_589_nm_by_polarisation": {"at 35° from b": 1.54, "at 42° from a": 1.69, "at 43° from c": 1.84}, "birefringence_at_long_wavelengths": 0.266, "birefringence_at_589_nm": 0.302, "abbe_number": 33, "onset_of_direct_absorption_at_1_per_μm_eV": 4.5, "onset_above_band_gap_eV": 0.07, "onset_of_direct_absorption_at_10_per_μm_eV": 4.74, "direct_absorption_at_589_nm_per_μm": 0, "efficiency_of_an_ideal_solar_cell_0.5_μm_thick_by_direct_absorption_percent": 0.0}, "ground_state": {"method": "r²SCAN+rVV10", "program": "dft", "energy_above_hull_meV_per_atom": 272, "magnetic_order": "none"}, "notes_on_the_results": {"notes": ["Every transition is moved up by 0.88 eV, which makes the least direct gap 4.49 eV, as in HSE06. The band gap in HSE06 is 4.43 eV, and without phonons nothing is absorbed between the two.", "The transition across r²SCAN+rVV10's least direct gap, at the zone-boundary point k = (0, 0, 0.5), is forbidden or nearly so: its Kane energy 2|p|²/m is under 0.01 eV. The first transition at that point whose mean Kane energy is 1 eV or more lies 0.27 eV higher.", "Some polarisation reaches 1 per μm at 4.49 eV, and each has done so by 5.74 eV. But they don't all reach it at once until 5.91 eV.", "Up to 11 eV, the mean ε₂, smoothed by 0.1 eV, has peaks of 3.1 at 4.9 eV, 1.3 at 6.2 eV, 2.0 at 7.4 eV and 1.6 at 10.3 eV."]}, "run_times": {"this_property": ["HSE06 single point with band energies (64 atoms, 12 k-points, bands at 7 k-points): 76 s on 16 vCPUs (Intel Xeon).", "r²SCAN+rVV10 single point with independent-particle optics (64 atoms, 36 k-points, 18-point k-mesh for the optics, 246 bands, k·p interpolation between the k-points): 74 s on 16 vCPUs (Intel Xeon).", "r²SCAN+rVV10 single point with independent-particle optics (64 atoms, 36 k-points, 1 k-point for the optics, 92 empty bands): 43 s on 16 vCPUs (Intel Xeon).", "Together these used 51 vCPU-minutes."]}}